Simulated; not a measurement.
{"material": "amorphous Hf₅₃Ta₂₅Si₂₂ oxide", "nominal_atomic_percent": {"Hf": 16.96, "O": 68.0, "Si": 7.04, "Ta": 8.0}, "how_its_cells_were_made": "The learned potential PET-MAD-S 1.6 cooled 6 melts of about 100 atoms (starting temperature 4300 to 4500 K) at 94 to 99 K/ps, with its pressure corrected to DFT's, to 45% of their starting temperature, and then to 300 K in a few ps. VASP, in r²SCAN+rVV10 without spin, then relaxed each glass's atoms and volume at 0 K. Springs kept the hot anions from pairing. So fast a quench leaves more disorder than a real glass has, and the composition may really crystallise or unmix.", "cell": "Number 3 of 6. One cell's values scatter about the glass's.", "atoms_in_the_cell": {"Hf": 17, "O": 68, "Si": 7, "Ta": 8}, "structure": {"method": "A learned potential's quench, last relaxed in r²SCAN+rVV10 by our DFT code.", "cubic_cell_side_angstrom": 10.774, "positions_angstrom": {"Hf": [[7.63, 9.11, 6.06], [6.16, 7.79, 3.14], [2.69, 10.5, 9.73], [0.78, 6.6, 3.73], [7.53, 7.42, 8.96], [6.79, 9.89, 0.45], [10.15, 0.4, 6.33], [4.86, 0.13, 4.08], [7.83, 2.09, 0.38], [2.13, 9.73, 5.64], [4.52, 1.51, 0.9], [7.22, 1.22, 7.84], [3.24, 3.33, 3.83], [4.3, 8.04, 0.11], [9.45, 9.77, 2.96], [1.8, 9.31, 2.17], [5.29, 4.54, 6.75]], "O": [[4.63, 6.98, 4.19], [10.2, 5.92, 5.28], [6.31, 8.4, 7.56], [6.13, 9.37, 4.42], [2.22, 7.26, 2.3], [6.35, 10.65, 6.58], [4.2, 1.73, 2.9], [4.66, 10.52, 10.77], [0.41, 6.55, 7.56], [4.6, 3.68, 8.42], [9.21, 6.69, 10.03], [10.52, 8.91, 1.14], [7.79, 8.98, 2.06], [6.95, 5.43, 5.83], [4.44, 4.35, 2.56], [4.16, 8.95, 9.01], [7.42, 3.22, 2.24], [6.98, 3.2, 7.14], [7.88, 7.65, 4.57], [4.93, 1.05, 8.07], [5.72, 3.19, 0.37], [2.1, 7.31, 5.17], [9.3, 4.63, 7.45], [3.14, 6.36, 10.67], [3.03, 9.78, 3.69], [6.27, 1.58, 4.42], [6.42, 0.89, 1.46], [4.31, 3.49, 5.44], [8.88, 7.83, 7.32], [0.35, 8.56, 3.6], [8.84, 0.97, 3.03], [5.18, 8.96, 1.82], [3.3, 1.79, 9.9], [3.93, 0.2, 5.76], [9.09, 9.95, 4.92], [3.97, 8.55, 6.16], [2.55, 3.86, 0.93], [9.64, 6.27, 2.72], [8.65, 10.54, 7.58], [6.97, 0.77, 9.76], [6.22, 8.0, 10.34], [10.74, 1.82, 7.61], [1.05, 0.49, 5.3], [8.75, 3.92, 4.28], [6.91, 5.73, 3.15], [0.43, 2.17, 1.05], [2.08, 5.02, 3.39], [8.67, 1.68, 5.78], [1.01, 3.68, 9.1], [7.05, 5.43, 8.53], [0.74, 0.18, 9.93], [0.6, 5.57, 0.78], [4.99, 6.4, 1.49], [2.58, 2.3, 7.47], [0.01, 8.6, 9.08], [0.44, 0.07, 2.6], [9.54, 3.91, 0.47], [7.44, 5.53, 0.64], [8.97, 0.43, 0.5], [8.28, 9.17, 9.89], [0.92, 4.11, 6.54], [1.61, 2.3, 3.39], [8.18, 2.93, 9.25], [2.48, 8.99, 0.29], [2.65, 10.26, 7.7], [0.32, 9.13, 6.6], [2.51, 0.6, 1.37], [4.02, 6.03, 6.63]], "Si": [[3.88, 2.27, 8.44], [7.92, 4.12, 8.15], [10.6, 5.28, 6.75], [3.69, 7.09, 5.49], [1.11, 2.91, 7.65], [1.28, 1.37, 2.16], [10.51, 8.02, 7.63]], "Ta": [[7.98, 2.16, 4.09], [3.11, 5.65, 1.61], [6.19, 4.57, 1.65], [0.8, 3.78, 0.17], [9.37, 5.79, 0.83], [4.7, 9.83, 7.39], [10.07, 9.82, 10.36], [8.22, 5.71, 4.56]]}}, "density": {"method": "The volume that VASP's r²SCAN+rVV10 gave after the learned potential's quench.", "known_error": "It was 4% from the measured density (root mean square) in 45 oxide glasses and dense films.", "g_per_cm3": 7.66}, "thermal_conductivity": {"method": "Calculated by the harmonic theory of Allen and Feldman, in r²SCAN+rVV10 without spin, by our plane-wave PAW DFT code. That relaxed the cell's atoms again at its volume, to 0.003 eV/Å, and found its force constants by perturbation theory, at 500 eV and Γ. They were interpolated to 4×4×4 wavevectors, with the long-ranged forces of the Born charges. A mode's diffusivity sums its couplings to the others by the heat flux, and we gave that sum's delta function a Gaussian's standard deviation of 1.2 meV, which is four spacings of the lower half of the modes. The modes have Bose–Einstein statistics, and the structure is frozen at every temperature. Anharmonicity, the long free paths of sound waves, any electrons' heat and a film's interfaces are left out.", "known_error": "It usually reads low, and it failed its check on films. For about 55 bulk oxide glasses at room temperature, it gave a median 0.8 of the measured value, and 0.65 to 1.1 for eight in ten. About a quarter of those were measured as diffusivities, which we multiplied by our own heat capacities. For 19 oxide and nitride films the median was 0.8 too, but that range was 0.5 to 1.6, and it predicted the changes between one laboratory's films no better than assuming none. In–Zn and In–Ga–Zn oxides read 0.45 to 0.75, and no oxide of Hf or Zr could be checked. Other temperatures are nearly unchecked, and the cold values can be much lower still, as Si₃N₄'s was at 100 K.", "at_300_k_w_per_m_k": 0.724, "along_x_y_and_z_at_300_k_w_per_m_k": [0.747, 0.764, 0.662], "by_temperature_w_per_m_k": {"100 K": 0.355, "150 K": 0.491, "200 K": 0.593, "250 K": 0.669, "300 K": 0.724, "400 K": 0.797, "500 K": 0.838, "600 K": 0.864}}, "dielectric_response": {"method": "Perturbation theory in r²SCAN+rVV10 by our DFT code, on a shifted 2×2×2 mesh, with the ions' part from the harmonic modes at Γ. One soft mode can dominate that part in a cell.", "known_error": "These weren't themselves checked against measurements. In 356 oxide cells both constants were a median 2% above those of a method in VASP, whose static constant erred by about 25% against measured oxides. That one was 1.6 to 1.8 times too high for five of nine films with much La or Zr, and only 0.4 to 0.6 of the four highest measured constants, those of Nb₂O₅, SrTa₂O₆, LaLuO₃ and a bismuth borate.", "electronic_dielectric_constant": 3.97, "static_dielectric_constant": 16.1, "mean_born_charges_e": {"Hf": 5.02, "O": -2.3, "Si": 3.69, "Ta": 5.61}}, "run_times": ["r²SCAN+rVV10 relaxation, perturbation theory with a field and Allen–Feldman sums in our DFT code (100 atoms): 721 s on 16 vCPUs (AMD EPYC)."]}